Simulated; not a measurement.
{"property": "XPS core-level shifts at a defect", "host": "wurtzite GaN", "formula": "GaN", "space_group": "P6_3mc", "defect": "an interstitial H next to an interstitial N", "symbol": "H_i–N_i(0)", "charge": 0, "series": ["Core-level shifts of the host's atoms around an interstitial guest next to an interstitial N in wurtzite GaN"], "method": "Every value is calculated by DFT, and not measured, in the plane-wave PAW program VASP 6.6.1. The cell has 156 sites, on a lattice from r²SCAN in our DFT code, with one mean-value k-point, a cutoff of 410 eV, a finer grid for the density than usual and the PAW files Ga_d_GW, H and N. The start is the lowest state of this charge in an earlier search of many sites, shapes and spins, in r²SCAN and HSE06. Its relaxation is in the meta-GGA r²SCAN, as a closed shell. That state's bonds, charges and core levels are used to choose at most three atoms, within 5.5 Å of the defect. On that structure, r²SCAN, the screened hybrid HSE06 and the GGA PBEsol give each one's binding energy as the difference of two total energies (ΔSCF), without and with a whole core hole. Its electron leaves the cell, the valence electrons relax, and the atoms and the other core electrons are held. The hole has no spin, and there is no spin–orbit coupling. Such an energy holds a constant of the PAW file, so only its shift is given, from a reference in the same supercell. Our own code aligns each cell with the perfect one by its far atoms' core levels, and takes out the potential of a charged defect's images, as Kumagai and Oba's point charges (Phys. Rev. B 89, 195205) in the crystal's calculated static permittivity. Bader charges are from critic2, with the smooth valence density summed in the whole density's basins, so they can differ from all-electron ones. The warm-ups start from neutral atoms' density, which in a charged cell draws a harmless warning from VASP's mixer (BRMIX).", "definitions": "A positive shift is to a higher binding energy. It's that between two peaks of one sample, with one Fermi level, in the limit of few defects. A defect that moves the Fermi level also moves all the peaks together, which isn't counted. A charged defect's own potential is counted, with no screening by free carriers or by a nearby defect of the other sign. The initial-state part is from the Kohn–Sham core level in the ground state, and the screening part is the rest, which is negative where the electrons screen the hole better than at the reference. The final state is the one that an SCF with a closed shell reached, and there are no satellites, widths or intensities. Few atoms lie beside a dilute defect, so a shift doesn't show that its peak could be seen. A small v is a vacancy.", "lab_check": "This method missed its lab check, whose mark was a mean miss of 25%. On 36 shifts of a host's atom with one or two known bonds changed, r²SCAN's mean miss was 0.63 eV, or 56% of the measured shifts' mean size (59% in HSE06 and 52% in PBEsol). Of the 34 that were measured at 0.3 eV or more, it gave 33 the right sign and 1 almost no shift, but it gave the smaller shift of Si–H in silicon the wrong sign. All are lines of O, C, Si, Ge or As, so no metal's line was checked, and none was measured at a lone defect in a bulk crystal. They are of the same bond at a surface, at an interface or in a film, where its strain, screening and charge differ. Our shift was too large in 13 of the 14 where our defect was charged (mostly O–H), and too small in 15 of the 22 where it was neutral. On 6 shifts between two forms of a guest, mostly in heavily doped or implanted samples, r²SCAN's mean miss was 2.55 eV (89%), with every sign right. Most of that miss is from two shifts in SiO₂ between forms of opposite charge, which it made about 2.5 times too large.", "known_error": "In our tests in r²SCAN, a cell about twice as large moved 35 shifts at 16 charged defects by a mean 0.02 eV (1.5% of their mean size) and at most 0.08, and 12 shifts at 6 neutral ones by a mean 0.04 eV (6%) and at most 0.15, at a deep defect in silicon. A cutoff of 600 eV with harder PAW files for the light elements moved 20 shifts by a mean 0.01 eV (0.7%). Like atoms' core levels in the perfect cells differ by up to 0.04 eV, and mostly by under 0.01, so a shift of under 0.1 eV means little. Searching 61 defects again, with three times the random moves, found a lower state at 7 of their 183 stable charges (4%).", "notes": ["H has no core level."], "lines": [{"line": "N 1s", "atom": "N1", "which": "an N that is bonded to H, and is part of the defect itself, on no site of N's own or sharing one", "neighbours_in_r²SCAN": "1 H at 1.03 Å, 1 N at 1.44 Å and 2 Ga at 1.91 Å", "Bader_charge_in_r²SCAN_e": -1.01, "against": "the line of N in the perfect crystal", "shift_eV": {"r²SCAN": 1.66, "HSE06": 1.63, "PBEsol": 1.55}, "agreement_between_methods": "The three methods agree on the sign. They span 0.11 eV, or 7% of their mean size.", "parts_in_r²SCAN_eV": {"initial_state": 0.96, "screening": 0.7}, "alignment_and_images_included_in_r²SCAN_eV": 0.06, "reference_sites_in_r²SCAN": [{"neighbours": "4 Ga at 1.95 Å", "Bader_charge_e": -1.61}]}, {"line": "N 1s", "atom": "N3", "which": "of the N at and around the defect, the one with the largest negative initial-state shift, which is bonded to the defect's own N", "neighbours_in_r²SCAN": "1 N at 1.44 Å and 2 Ga at 1.86 Å", "Bader_charge_in_r²SCAN_e": -1.1, "against": "the line of N in the perfect crystal", "shift_eV": {"r²SCAN": -0.07, "HSE06": -0.11, "PBEsol": -0.07}, "agreement_between_methods": "The three methods don't settle the sign, as at least one is within 0.1 eV of zero. They span 0.04 eV.", "parts_in_r²SCAN_eV": {"initial_state": -0.48, "screening": 0.41}, "alignment_and_images_included_in_r²SCAN_eV": 0.06, "reference_sites_in_r²SCAN": [{"neighbours": "4 Ga at 1.95 Å", "Bader_charge_e": -1.61}]}, {"line": "Ga 2p", "atom": "Ga14", "which": "of the Ga at and around the defect, the one with the largest initial-state shift, which is on or near a site of its own, 2.8 Å from the nearest part of the defect", "neighbours_in_r²SCAN": "4 N at 1.86 to 1.94 Å", "Bader_charge_in_r²SCAN_e": 1.62, "against": "the line of Ga in the perfect crystal", "shift_eV": {"r²SCAN": -0.28, "HSE06": -0.29, "PBEsol": -0.26}, "agreement_between_methods": "The three methods agree on the sign. They span 0.03 eV, or 11% of their mean size.", "parts_in_r²SCAN_eV": {"initial_state": -0.24, "screening": -0.04}, "alignment_and_images_included_in_r²SCAN_eV": 0.06, "reference_sites_in_r²SCAN": [{"neighbours": "4 N at 1.95 Å", "Bader_charge_e": 1.61}]}], "structure_in_r²SCAN": {"shape": "One H lies between the sites, with 1 N at 1.03 Å. One N lies 0.75 Å from a 4-fold site of N, with 1 H at 1.03 Å, 1 N at 1.44 Å and 2 Ga at 1.91 Å. Those two atoms are 1.03 Å apart. Of the host's other atoms, these have drawn apart: Ga–N from 1.95 to 2.88 Å and Ga–N from 1.95 to 2.57 Å.", "largest_force_eV_per_Å": 0.03, "triplet_above_the_closed_shell_at_this_structure_and_k_point_eV": 2.44, "nearest_and_most_shifted_atoms": {"columns": "atom, x, y and z (Å from the defect's middle), Bader charge (e), and initial-state shift (eV; Ga 2p and N 1s) from its own site in the perfect crystal, or for one of the defect's own atoms from its reference", "rows": ["N1 -0.305 -0.410 0.051 -1.01 +0.96", "H2 0.305 0.410 -0.051 +0.37 –", "N3 -1.256 -0.059 1.072 -1.10 -0.48", "Ga4 -0.872 -0.365 -1.770 +1.62 +0.08", "Ga5 0.937 -1.395 1.116 +1.63 +0.07", "N6 0.640 2.422 0.483 -1.61 +0.25", "N7 2.406 -0.314 0.452 -1.61 -0.06", "Ga8 -1.044 1.782 1.275 +1.61 -0.15", "Ga9 0.661 2.448 -1.489 +1.61 +0.12", "Ga10 2.275 1.522 1.119 +1.61 +0.13", "Ga11 2.314 -0.323 -1.514 +1.61 +0.07", "N12 0.773 -1.273 -2.244 -1.61 -0.13", "N13 -0.924 1.536 -2.160 -1.61 +0.08", "Ga14 -2.688 -1.234 1.198 +1.62 -0.24", "N15 0.729 -3.164 0.443 -1.61 +0.01", "N16 2.260 1.527 -2.123 -1.61 +0.09", "N17 -2.524 -1.230 -2.159 -1.61 +0.18", "N18 -2.508 -3.025 0.466 -1.61 +0.17", "N19 -0.932 1.664 3.191 -1.62 -0.34", "N20 -2.604 -1.252 3.138 -1.62 -0.35"]}, "primitive_cell_Å": ["3.1839 0.0000 0.0000", "-1.5920 2.7574 0.0000", "0.0000 0.0000 5.1846"], "supercell_matrix": [[3, -1, 1], [-2, -3, 2], [1, -2, -2]], "nearest_image_Å": 12.6}, "run_times": ["r²SCAN relaxation in VASP, with core levels and a triplet's single point (158 atoms): 2,005 s on 16 vCPUs (AMD EPYC).", "r²SCAN relaxation of the perfect cell in VASP, with core levels (156 atoms): 701 s on 16 vCPUs (AMD EPYC).", "r²SCAN single point in VASP, and its Bader charges in critic2, 2 runs (156 to 158 atoms): 409 to 605 s each on 16 vCPUs (AMD EPYC).", "r²SCAN single points without a core hole and with each, in VASP, from a semilocal warm-up, 3 runs (156 to 158 atoms): 970 to 1,661 s each on 16 vCPUs (AMD EPYC, Intel Xeon).", "HSE06 single point without a core hole, in VASP, from a semilocal warm-up, 2 runs (156 to 158 atoms): 2,486 to 3,015 s each on 16 vCPUs (AMD EPYC, Intel Xeon).", "HSE06 single point with a core hole, in VASP, from a semilocal warm-up, 5 runs (156 to 158 atoms): 1,786 to 3,022 s each on 16 vCPUs (AMD EPYC, Intel Xeon).", "PBEsol single points without a core hole and with each, in VASP, from a semilocal warm-up, 3 runs (156 to 158 atoms): 486 to 1,303 s each on 16 vCPUs (AMD EPYC, Intel Xeon).", "PBEsol single point without a core hole, in VASP, from a semilocal warm-up (156 atoms): 181 s on 16 vCPUs (Intel Xeon)."]}